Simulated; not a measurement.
{"formula": "ScZr3Zn4", "space_group": "P4/mmm", "property": "Bader charges", "method": {"name": "r²SCAN, with Bader's analysis of the density", "program": "our DFT code", "known_error": "In our tests on over 100 crystals, our DFT code's and VASP's mean charges of an element differed by 0.01 e in the median, and by about 0.3 e at most, in perchlorates, where our DFT code's match a calculation with all the electrons."}, "notes": ["Sites are numbered by element in the order of the structure's list, and are given only where an element's atoms differ by 0.05 e or more.", "A Bader charge is not an oxidation state: in a salt it's usually smaller, and in an alloy it also counts how the atoms share the space.", "Our own script averages the atoms' charges, and gives any maximum of the density on a bond between two like atoms of a non-metal or metalloid to those atoms.", "Electrons between the atoms, as in an electride, count as an atom's unless the density has a maximum there."], "structure": {"cell": {"a": 3.313, "c": 13.377}, "sites": [["Sc", "1a", 0, 0, 0], ["Zr", "1b", 0, 0, 0.5], ["Zr", "2g", 0, 0, 0.2501], ["Zn", "2h", 0.5, 0.5, 0.1225], ["Zn", "2h", 0.5, 0.5, 0.3752]], "relaxed_in": "r²SCAN", "starting_structure": "a calculated one from the Alexandria database"}, "values": {"mean_charges_e": {"Sc": 1.43, "Zr": 1.09, "Zn": -1.18}, "charges_of_unlike_sites_e": {"Zn1": -1.25, "Zn2": -1.1}, "mean_basin_volumes_Å3": {"Sc": 12.1, "Zr": 17.1, "Zn": 20.9}}, "ground_state": {"method": "r²SCAN", "program": "our DFT code", "energy_above_hull_meV_per_atom": 6, "magnetic_order": "none"}, "run_times": {"this_property": ["Our DFT code, r²SCAN single point with Bader charges (8 atoms, 676 k-points): 19 s on 4 vCPUs (AMD EPYC)."]}}